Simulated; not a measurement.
{"formula": "KBe2(BO3)F2", "space_group": "R-3c", "property": "elastic stiffness", "method": {"name": "r²SCAN, from the stresses under strains of about 1% with the atoms relaxed, at 0 K", "program": "dft", "known_error": "In our tests of r²SCAN on semiconductors and insulators without moments, the bulk modulus was typically 6% from the measured one (167 crystals), and the shear modulus 4%, mostly too high (57)."}, "notes": ["The constants are the independent ones, in Voigt's notation, with x along a and y in the plane of a and b.", "The first three moduli are a polycrystal's, as Hill's means of Reuss's and Voigt's bounds, and they give the sound speeds and the Debye temperature. The hydrostatic bulk modulus is a single crystal's, in the limit of zero pressure. The minimum conductivity is Cahill's estimate of what vibrations alone would carry in the same solid fully disordered, at high temperature, and isn't the crystal's.", "An elastically stable crystal can still have unstable vibrations.", "The remaining notes are on the crystal's structure and ground state.", "The gap in r²SCAN is typically 20 to 30% too narrow, by our tests."], "caution": "Some of these results are doubtful; see the notes after them.", "values": {"bulk_modulus_GPa": 53.8, "shear_modulus_GPa": 40.8, "young_modulus_GPa": 97.6, "poisson_ratio": 0.2, "elastically_stable": true, "elastic_constants_GPa": {"C11": 240, "C12": 65.5, "C13": 19.3, "C33": 28.5, "C44": 21.9, "C14": -6.6}, "density_g_per_cm3": 2.44, "hydrostatic_bulk_modulus_GPa": 27.9, "bulk_modulus_bounds_GPa": [27.9, 79.7], "shear_modulus_bounds_GPa": [28.3, 53.2], "universal_anisotropy_index": 6.3, "bulk_over_shear_modulus": 1.32, "young_moduli_along_x_y_z_GPa": [212, 212, 26.1], "linear_compressibilities_along_x_y_z_per_TPa": [1.15, 1.15, 33.5], "longitudinal_sound_speed_km_per_s": 6.66, "transverse_sound_speed_km_per_s": 4.09, "mean_sound_speed_km_per_s": 4.51, "debye_temperature_K": 593, "minimum_lattice_thermal_conductivity_W_per_m_K": 1.6}, "measured": ["The measured bulk modulus is 31 GPa, with its pressure derivative fixed at 4, at room temperature, by x-ray diffraction under pressure, on a powder with about 20% of the R32 structure (Yu et al., Scientific Reports, 2017).", "A bulk modulus that is fitted to volumes under pressure depends on how fast the fit lets it rise with pressure, and can be off by several per cent. At room temperature it also tends to lie below its value at 0 K.", "Measured: bulk modulus 31 GPa (synchrotron powder XRD to 10.2 GPa).", "Measured on KBe2BO3F2 (R32): density 2.4 g/cm³ (single crystal).", "Measured on KBe2BO3F2 (R32): density 2.41 g/cm³ (single crystal)."], "structure": {"cell": {"a": 4.425, "c": 37.071}, "sites": [["K", "6b", 0, 0, 0], ["Be", "12c", 0, 0, 0.0988], ["B", "6a", 0, 0, 0.25], ["O", "18e", 0.3094, 0, 0.25], ["F", "12c", 0, 0, 0.1398]], "relaxed_in": "r²SCAN", "starting_structure": "a measured one from the Crystallography Open Database"}, "ground_state": {"method": "r²SCAN", "program": "dft", "energy_above_hull_meV_per_atom": 0, "magnetic_order": "none"}, "notes_on_the_results": {"notes": ["The crystal is so anisotropic that its polycrystal's moduli are only a rough guide."]}, "run_times": {"this_property": ["r²SCAN relaxation in a fixed cell for the elastic constants, 5 runs (18 atoms, 100 k-points): from 4 s (1 step) to 15 s (6 steps) on 16 vCPUs (AMD EPYC), summing to 54 s."]}}